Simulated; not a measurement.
{"formula": "LiTl2HgCl5", "space_group": "Cmc2_1", "property": "electric field gradients and quadrupole couplings", "method": {"name": "r²SCAN+rVV10", "program": "dft", "known_error": "These runs use's own PAW data, which differ from the ground state's."}, "notes": ["The gradients are for atoms at rest. Vzz is the tensor's principal value of largest size. A coupling is the size of eQVzz/h, for the isotope's tabulated quadrupole moment Q (Stone, IAEA, INDC(NDS)-0833, 2021). A site's number counts its element's sites in the structure's order.", "Spin–orbit coupling is left out, which can move the gradients at and beside Tl and Hg. In our tests it moved some heavy elements' by next to nothing, and Bi's in Bi₂Se₃ by over half.", "We haven't compared a gradient at Tl1, Tl2 and Hg with measurement, so the known error doesn't cover it.", "The remaining notes are on the crystal's structure and ground state.", "Without spin–orbit coupling, the gap in r²SCAN+rVV10 of a halide of Tl or Pb is typically about 10% too narrow."], "caution": "Some of these results are doubtful; see the notes after them.", "structure": {"cell": {"a": 4.122, "b": 17.809, "c": 12.822}, "sites": [["Li", "4a", 0, 0.0576, 0], ["Tl", "4a", 0, 0.3702, 0.1313], ["Tl", "4a", 0, 0.3925, 0.7533], ["Hg", "4a", 0, 0.2924, 0.4235], ["Cl", "4a", 0, 0.004, 0.6574], ["Cl", "4a", 0, 0.1493, 0.4388], ["Cl", "4a", 0, 0.1867, 0.0671], ["Cl", "4a", 0, 0.2127, 0.7853], ["Cl", "4a", 0, 0.4413, 0.4079]], "relaxed_in": "r²SCAN+rVV10", "starting_structure": "a calculated one from the Alexandria database"}, "values": {"sites": {"Li": {"Vzz_1e21_V_per_m2": 0.079, "asymmetry": 0.37, "isotope": "7Li", "quadrupole_coupling_size_MHz": 0.076, "highest_NQR_line_MHz": 0.039}, "Tl1": {"Vzz_1e21_V_per_m2": 6.01, "asymmetry": 0.21}, "Tl2": {"Vzz_1e21_V_per_m2": 8.57, "asymmetry": 0.86}, "Hg": {"Vzz_1e21_V_per_m2": -13.5, "asymmetry": 0.7, "Vzz_axis": "along b (towards a neighbouring Cl)", "isotope": "201Hg", "quadrupole_coupling_size_MHz": 126, "highest_NQR_line_MHz": 68.1}, "Cl1": {"Vzz_1e21_V_per_m2": -1.54, "asymmetry": 0.32, "isotope": "35Cl", "quadrupole_coupling_size_MHz": 3.04, "highest_NQR_line_MHz": 1.54}, "Cl2": {"Vzz_1e21_V_per_m2": 11.1, "asymmetry": 0.15, "isotope": "35Cl", "quadrupole_coupling_size_MHz": 22.0, "highest_NQR_line_MHz": 11.0}, "Cl3": {"Vzz_1e21_V_per_m2": -5.44, "asymmetry": 0.68, "isotope": "35Cl", "quadrupole_coupling_size_MHz": 10.7, "highest_NQR_line_MHz": 5.77}, "Cl4": {"Vzz_1e21_V_per_m2": -8.0, "asymmetry": 0.65, "isotope": "35Cl", "quadrupole_coupling_size_MHz": 15.8, "highest_NQR_line_MHz": 8.44}, "Cl5": {"Vzz_1e21_V_per_m2": 8.99, "asymmetry": 0.34, "isotope": "35Cl", "quadrupole_coupling_size_MHz": 17.8, "highest_NQR_line_MHz": 9.06}}}, "ground_state": {"method": "r²SCAN+rVV10", "program": "dft", "energy_above_hull_meV_per_atom": 24, "magnetic_order": "none"}, "notes_on_the_results": {"notes": ["Where the asymmetry is near 1, Vzz's sign and axis say little."]}, "run_times": {"this_property": ["r²SCAN+rVV10 single point with electric field gradients (18 atoms, 120 k-points): 71 s on 4 vCPUs (Intel Xeon)."]}}